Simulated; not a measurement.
{"series": "Ions by the loss of OH from InCl₃₋ₙ(OH)ₙ, in the gas", "what_changes": "the number of Cl ligands that OH replaces, n", "about": "These values are gathered from the members' own records, and the series may have further members that aren't given here. A pair of members is compared in the methods that have both. The methods disagree on it if two put it in opposite orders, each by more than any stated margin, and it's otherwise too close to tell if one is within that margin. Signs are counted likewise. A percentage is null where the mean size is within the margin. Agreement between methods doesn't show that they're right.", "quantities": [{"quantity": "the threshold at 0 K of dissociative attachment, with the electron on what is lost, in eV", "methods_and_checks": ["A threshold is the least energy that an electron has to bring for the parts at rest, with no barrier or resonance calculated, and a negative one means that the step gives out energy. Single points in PySCF, in a triple-zeta basis with diffuse functions (quadruple zeta for CCSD(T)), on ωB97X-D3(BJ) structures, with a shared spin–orbit shift and, unless the value is vertical, zero-point energy. A member may never have been made. Each ion has the lowest form that any start reached. Other isomers weren't searched for, and may lie lower. Thresholds of attachment aren't checked against measurements."], "members": [{"member": "e⁻ + InCl2(OH) → InCl2 + OH⁻", "ωB97M-V": 1.77, "PBE0-D3(BJ)": 1.73, "r²SCAN-D4": 1.71, "B2GP-PLYP-D3(BJ)": 1.7, "CCSD(T)": 1.78}, {"member": "e⁻ + InCl(OH)2 → InCl(OH) + OH⁻", "ωB97M-V": 1.8, "PBE0-D3(BJ)": 1.76, "r²SCAN-D4": 1.72, "B2GP-PLYP-D3(BJ)": 1.73, "CCSD(T)": 1.81}, {"member": "e⁻ + In(OH)3 → In(OH)2 + OH⁻", "ωB97M-V": 1.82, "PBE0-D3(BJ)": 1.76, "r²SCAN-D4": 1.7, "B2GP-PLYP-D3(BJ)": 1.75, "CCSD(T)": 1.83}], "agreement": {"margin": 0.05, "all methods": {"on_each_member's_sign": {"agree": 3, "disagree": 0}, "on_each_pair's_order": {"agree": 0, "disagree": 0, "too_close_to_tell": 3}}, "PBE0-D3(BJ) against ωB97M-V": {"on_each_member's_sign": {"agree": 3, "disagree": 0}, "on_each_pair's_order": {"agree": 0, "disagree": 0, "too_close_to_tell": 3}, "mean_difference": -0.0467, "mean_absolute_difference_as_percent_of_the_mean_size": 2.6, "mean_absolute_difference_in_changes_between_members_as_percent_of_their_mean_size": null}, "r²SCAN-D4 against ωB97M-V": {"on_each_member's_sign": {"agree": 3, "disagree": 0}, "on_each_pair's_order": {"agree": 0, "disagree": 0, "too_close_to_tell": 3}, "mean_difference": -0.0867, "mean_absolute_difference_as_percent_of_the_mean_size": 4.8, "mean_absolute_difference_in_changes_between_members_as_percent_of_their_mean_size": null}, "B2GP-PLYP-D3(BJ) against ωB97M-V": {"on_each_member's_sign": {"agree": 3, "disagree": 0}, "on_each_pair's_order": {"agree": 0, "disagree": 0, "too_close_to_tell": 3}, "mean_difference": -0.07, "mean_absolute_difference_as_percent_of_the_mean_size": 3.9, "mean_absolute_difference_in_changes_between_members_as_percent_of_their_mean_size": null}, "CCSD(T) against ωB97M-V": {"on_each_member's_sign": {"agree": 3, "disagree": 0}, "on_each_pair's_order": {"agree": 0, "disagree": 0, "too_close_to_tell": 3}, "mean_difference": 0.01, "mean_absolute_difference_as_percent_of_the_mean_size": 0.6, "mean_absolute_difference_in_changes_between_members_as_percent_of_their_mean_size": null}}}, {"quantity": "the threshold at 0 K of dissociative ionisation, in eV", "methods_and_checks": ["A threshold is the least energy that an electron has to bring for the parts at rest, with no barrier or resonance calculated, and a negative one means that the step gives out energy. Single points in PySCF, in a triple-zeta basis with diffuse functions (quadruple zeta for CCSD(T)), on ωB97X-D3(BJ) structures, with a shared spin–orbit shift and, unless the value is vertical, zero-point energy. A member may never have been made. Each ion has the lowest form that any start reached. Other isomers weren't searched for, and may lie lower. The check that follows covers only the members that are marked as within it. On 16 measured thresholds of dissociative ionisation (of halomethanes, three hydrides and three carbonyls), ωB97M-V is off by a mean of 0.25 eV (2.1%), which passes the limit of 3% that was set beforehand, as do its trends."], "members": [{"member": "e⁻ + InCl2(OH) → InCl2⁺ + OH + 2 e⁻", "ωB97M-V": 11.57, "PBE0-D3(BJ)": 11.45, "r²SCAN-D4": 11.56, "B2GP-PLYP-D3(BJ)": 11.56, "CCSD(T)": 11.68}, {"member": "e⁻ + InCl(OH)2 → InCl(OH)⁺ + OH + 2 e⁻", "ωB97M-V": 11.41, "PBE0-D3(BJ)": 11.28, "r²SCAN-D4": 11.37, "B2GP-PLYP-D3(BJ)": 11.4, "CCSD(T)": 11.51}, {"member": "e⁻ + In(OH)3 → In(OH)2⁺ + OH + 2 e⁻", "ωB97M-V": 11.21, "PBE0-D3(BJ)": 11.06, "r²SCAN-D4": 11.12, "B2GP-PLYP-D3(BJ)": 11.2, "CCSD(T)": 11.32}], "agreement": {"margin": 0.05, "all methods": {"on_each_member's_sign": {"agree": 3, "disagree": 0}, "on_each_pair's_order": {"agree": 3, "disagree": 0}}, "PBE0-D3(BJ) against ωB97M-V": {"on_each_member's_sign": {"agree": 3, "disagree": 0}, "on_each_pair's_order": {"agree": 3, "disagree": 0}, "mean_difference": -0.133, "mean_absolute_difference_as_percent_of_the_mean_size": 1.2, "mean_absolute_difference_in_changes_between_members_as_percent_of_their_mean_size": 8.3}, "r²SCAN-D4 against ωB97M-V": {"on_each_member's_sign": {"agree": 3, "disagree": 0}, "on_each_pair's_order": {"agree": 3, "disagree": 0}, "mean_difference": -0.0467, "mean_absolute_difference_as_percent_of_the_mean_size": 0.4, "mean_absolute_difference_in_changes_between_members_as_percent_of_their_mean_size": 22.2}, "B2GP-PLYP-D3(BJ) against ωB97M-V": {"on_each_member's_sign": {"agree": 3, "disagree": 0}, "on_each_pair's_order": {"agree": 3, "disagree": 0}, "mean_difference": -0.01, "mean_absolute_difference_as_percent_of_the_mean_size": 0.1, "mean_absolute_difference_in_changes_between_members_as_percent_of_their_mean_size": 0.0}, "CCSD(T) against ωB97M-V": {"on_each_member's_sign": {"agree": 3, "disagree": 0}, "on_each_pair's_order": {"agree": 3, "disagree": 0}, "mean_difference": 0.107, "mean_absolute_difference_as_percent_of_the_mean_size": 0.9, "mean_absolute_difference_in_changes_between_members_as_percent_of_their_mean_size": 2.8}}}, {"quantity": "the threshold at 0 K of dissociative attachment, with the electron on what remains, in eV", "methods_and_checks": ["A threshold is the least energy that an electron has to bring for the parts at rest, with no barrier or resonance calculated, and a negative one means that the step gives out energy. Single points in PySCF, in a triple-zeta basis with diffuse functions (quadruple zeta for CCSD(T)), on ωB97X-D3(BJ) structures, with a shared spin–orbit shift and, unless the value is vertical, zero-point energy. A member may never have been made. Each ion has the lowest form that any start reached. Other isomers weren't searched for, and may lie lower. Thresholds of attachment aren't checked against measurements."], "members": [{"member": "e⁻ + InCl2(OH) → InCl2⁻ + OH", "ωB97M-V": 0.17, "PBE0-D3(BJ)": 0.1, "r²SCAN-D4": 0.13, "B2GP-PLYP-D3(BJ)": 0.09, "CCSD(T)": 0.2}, {"member": "e⁻ + InCl(OH)2 → InCl(OH)⁻ + OH", "ωB97M-V": 0.56, "PBE0-D3(BJ)": 0.51, "r²SCAN-D4": 0.53, "B2GP-PLYP-D3(BJ)": 0.5, "CCSD(T)": 0.59}, {"member": "e⁻ + In(OH)3 → In(OH)2⁻ + OH", "ωB97M-V": 1.12, "PBE0-D3(BJ)": 1.07, "r²SCAN-D4": 1.05, "B2GP-PLYP-D3(BJ)": 1.07, "CCSD(T)": 1.14}], "agreement": {"margin": 0.05, "all methods": {"on_each_member's_sign": {"agree": 3, "disagree": 0}, "on_each_pair's_order": {"agree": 3, "disagree": 0}}, "PBE0-D3(BJ) against ωB97M-V": {"on_each_member's_sign": {"agree": 3, "disagree": 0}, "on_each_pair's_order": {"agree": 3, "disagree": 0}, "mean_difference": -0.0567, "mean_absolute_difference_as_percent_of_the_mean_size": 9.2, "mean_absolute_difference_in_changes_between_members_as_percent_of_their_mean_size": 2.1}, "r²SCAN-D4 against ωB97M-V": {"on_each_member's_sign": {"agree": 3, "disagree": 0}, "on_each_pair's_order": {"agree": 3, "disagree": 0}, "mean_difference": -0.0467, "mean_absolute_difference_as_percent_of_the_mean_size": 7.6, "mean_absolute_difference_in_changes_between_members_as_percent_of_their_mean_size": 4.2}, "B2GP-PLYP-D3(BJ) against ωB97M-V": {"on_each_member's_sign": {"agree": 3, "disagree": 0}, "on_each_pair's_order": {"agree": 3, "disagree": 0}, "mean_difference": -0.0633, "mean_absolute_difference_as_percent_of_the_mean_size": 10.3, "mean_absolute_difference_in_changes_between_members_as_percent_of_their_mean_size": 3.2}, "CCSD(T) against ωB97M-V": {"on_each_member's_sign": {"agree": 3, "disagree": 0}, "on_each_pair's_order": {"agree": 3, "disagree": 0}, "mean_difference": 0.0267, "mean_absolute_difference_as_percent_of_the_mean_size": 4.3, "mean_absolute_difference_in_changes_between_members_as_percent_of_their_mean_size": 1.1}}}]}